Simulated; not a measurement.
{"formula": "Na3MnSiO4(BO3)", "space_group": "P2_1/m", "property": "orbital make-up of the electronic states", "method": {"name": "r²SCAN+U (U = 1.7 eV on Mn), with Löwdin's projections of the states", "program": "our DFT code", "known_error": "In our tests on eleven compounds of Cr to Ni, VASP's U, which acts on other orbitals than our DFT code's, gave the d states 1 to 9 points more of the valence edge, in one made the lowest empty state another band's, and moved the d states' centre up by up to 0.4 eV and the anion's p down by up to 0.6 in the five where those were compared, while another choice of orbitals often changes a share by 10 to 60% of itself."}, "notes": ["Our DFT code projects the states on free atoms' orbitals, made orthogonal by Löwdin's method, and our own script averages over energy, so counts and shares are approximate.", "A shell's centre is the mean energy of the middle 80% of its filled states, over all its element's atoms, and its marks are the means around their 10% and 90% points. Its count includes its share of the bonds, so a formally empty shell has one too.", "What a shell has below the lowest energy that is counted, as in the 2s bands of N, O and F, is left out, so its count can be short.", "Energies are from the valence-band top, and states are counted down to −12 eV. A shell may have gaps between its marks, so its centre is a mean and needn't be a level. Weight in a distant band can pull a mark far out, and the centre too.", "The U lowers the filled states of the shell that it acts on and raises the empty ones, so these figures depend on its size.", "The shares of the highest filled and the lowest empty state are means over any states that are degenerate with them. Those within 0.3 eV can differ, since a flatter band nearby can outweigh that state.", "The rest of the states lies in shells that aren't named, such as most elements' outer s, or in no orbital, as between the atoms. Most metals' empty p shells aren't projected on, so their neighbours' counts and shares take in part of that weight.", "The remaining notes are on the crystal's structure and ground state.", "In our tests on oxides, the gap in r²SCAN with a U missed measured ones by 0.5 eV on average, and was about as often too wide as too narrow.", "r²SCAN+U can choose the wrong magnetic order, or give one to a crystal that really has none."], "values": {"filled_shells": {"Mn 3d": {"electrons_per_atom": 4.8, "centre_eV": -3.74, "lower_mark_eV": -5.7, "upper_mark_eV": -1.1}, "Si 3p": {"electrons_per_atom": 0.9, "centre_eV": -3.93, "lower_mark_eV": -5.4, "upper_mark_eV": -1.8}, "B 2p": {"electrons_per_atom": 1.1, "centre_eV": -3.78, "lower_mark_eV": -5.2, "upper_mark_eV": -2.1}, "O 2p": {"electrons_per_atom": 5.1, "centre_eV": -2.4, "lower_mark_eV": -5.3, "upper_mark_eV": -0.4}}, "shares_within_0.3_eV_of_the_valence_band_top_percent": {"O 2p": 96, "Mn 3d": 2, "the rest": 1}, "shares_within_0.3_eV_of_the_conduction_band_bottom_percent": {"Mn 3d": 52, "O 2p": 39, "Si 3p": 1, "the rest": 8}, "shares_of_the_highest_filled_state_percent": {"O 2p": 99, "the rest": 1}, "shares_of_the_lowest_empty_state_percent": {"Mn 3d": 55, "O 2p": 32, "Si 3p": 2, "the rest": 11}}, "structure": {"cell": {"a": 5.191, "b": 6.37, "c": 8.824, "beta": 92.36}, "sites": [["Na", "2e", 0.2289, 0.25, 0.0817], ["Na", "4f", 0.2542, 0.5112, 0.7358], ["Mn", "2e", 0.7838, 0.25, 0.6671], ["Si", "2e", 0.2789, 0.25, 0.4289], ["B", "2e", 0.7221, 0.25, 0.9318], ["O", "2e", 0.108, 0.25, 0.5768], ["O", "2e", 0.5284, 0.25, 0.8169], ["O", "2e", 0.5864, 0.25, 0.4801], ["O", "2e", 0.6856, 0.25, 0.0796], ["O", "2e", 0.9609, 0.25, 0.8646], ["O", "4f", 0.2145, 0.0506, 0.3171]], "relaxed_in": "r²SCAN+U (U = 1.7 eV on Mn)", "starting_structure": "a calculated one from the Materials Project"}, "ground_state": {"method": "r²SCAN+U", "program": "our DFT code", "energy_above_hull_meV_per_atom": 16, "magnetic_order": "antiferromagnetic"}, "run_times": {"this_property": ["Our DFT code, r²SCAN+U single point with density of states (52 atoms, 45 k-points, 385-point k-mesh for the density of states, spin-polarised): 5.6 min on 16 vCPUs (Intel Xeon)."]}}